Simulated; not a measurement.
{"formula": "LaBiCu2O2S2", "space_group": "P4mm", "property": "lattice thermal conductivity", "of": {"temperature_K": 600}, "method": {"name": "the phonons' Boltzmann equation with three-phonon, four-phonon and isotope scattering, and wave-like tunnelling between branches, on forces from r²SCAN", "program": "The DFT code, phono3py 4.13 and FourPhonon 1.3, with our own scripts for the force constants", "known_error": "In our tests near 300 K, some in PBEsol, crystals that were too anharmonic for this method or had imaginary modes came out at 0.3 to 4 times the measured value."}, "notes": ["The crystal is taken as perfectly ordered, and any mixing of its elements on one kind of site, as in a solid solution, would usually lower the conductivity, and greatly if their masses differ widely.", "Wavevectors q are in the reciprocal axes of the conventional cell.", "The vibrations are calculated without spin–orbit coupling, which can shift them with such heavy atoms.", "The remaining notes are on the crystal's structure and ground state.", "r²SCAN binds monovalent Cu in oxides too weakly against divalent Cu and the metal, by about 0.1 eV for each Cu atom in our test against measurement. So it makes Cu₂O unstable against CuO and Cu, though the real one is stable.", "The ground state's two gaps alone don't show whether spin–orbit coupling has inverted the bands.", "r²SCAN puts Cu's and Ag's filled d levels too high, so such a compound's gap is typically 0.6 to 1.1 eV too narrow, and can close.", "With spin–orbit coupling a gap in r²SCAN is usually too narrow, unless the bands are inverted, so it needn't be nearer the real one than the gap without."], "caution": "Some of these results are doubtful; see the notes after them.", "values": {"conductivity_W_per_m_K": null}, "structure": {"cell": {"a": 3.924, "c": 8.579}, "sites": [["La", "1a", 0, 0, 0], ["Bi", "1b", 0.5, 0.5, 0.2965], ["Cu", "2c", 0.5, 0, 0.6567], ["O", "2c", 0.5, 0, 0.1614], ["S", "1a", 0, 0, 0.5071], ["S", "1b", 0.5, 0.5, 0.8286]], "relaxed_in": "r²SCAN", "starting_structure": "a calculated one from the Open Quantum Materials Database"}, "ground_state": {"method": "r²SCAN", "program": "dft", "energy_above_hull_meV_per_atom": 2, "magnetic_order": "none"}, "notes_on_the_results": {"notes": ["The conductivity isn't settled, since in displacements as large as thermal motion's at 600 K the cubic forces are 30.1% of the harmonic ones, and we trust force constants of the lattice at rest only up to 30%. The fitted force constants give no imaginary phonon.", "Its phonons' widths are on average 51.4% of their frequencies, counting none as over 100%, where we trust this perturbation theory only up to 8%. Without four-phonon scattering, whose calculated rates are unsure once they are so high, the mean width would be 26.4%. The solution itself came to 0.71 W/(m K), as a mean over directions. That and the figures below may be far off, and count as no values. In our tests, crystals that were too anharmonic mostly came out at 0.4 to 0.9 times their measured conductivities, but CuI at 4 times. The force constants were fitted to the forces in 140 randomly displaced supercells, with Born charges found by perturbation theory with r²SCAN.", "By direction, the solution came to 0.91 W/(m K) in the plane of a and b, and 0.32 along c.", "The heat capacity is 2.44 MJ/(m³ K). In displacements as large as classical thermal motion's, the cubic forces are 30% of the harmonic ones. The strongest bonds set that figure, which says little of a loosely held atom. Over all the modes, most of which carry little heat, the phonons' widths are on average 51.4% of their frequencies, and would be 26.4% without four-phonon scattering. Four-phonon collisions make 23% of the scattering of those that carry the heat.", "Half of the heat is carried by phonons below 324 cm⁻¹, and nine tenths below 464, in a spectrum that reaches 530. Half is carried by free paths of over 0.67 nm, in modes that hold 6.7% of the heat capacity. Half is carried by phonons that are faster than 2.8 km/s, and half by those that live longer than 0.20 ps. These medians follow whichever modes still carry the heat, so more scattering can raise them. Those figures are of the mean over directions. In the worst one, half of the heat is carried by modes that hold 0.08% of the heat capacity, and the carriers' velocities have a median component that way of 1.9 km/s, and their lifetimes a median of 2.6 ps. In the best, those are 4.4%, 2.3 km/s and 0.20 ps.", "By frequency, in steps of 50 cm⁻¹ from zero, the shares of the heat are 16, 4, 7, 6, 1, 6, 21, 21, 7 and 10%, with 2% above 500. By branch, counted from the lowest at each wavevector, the first 6 carry 7, 6, 5, 0, 0 and 1%, and the other 18 together 81%.", "These are the 8 modes with the largest shares of the heat on this mesh of 1,183 wavevectors, each with its number of equivalent wavevectors, its frequency, speed and lifetime, and their joint share: branch 3 at q = (0, 0, 1/7), ×2, 22 cm⁻¹, 3.8 km/s, 6.0 ps, 1.9%; branch 1 at q = (1/13, 0, 1/7), ×8, 18 cm⁻¹, 2.0 km/s, 5.3 ps, 1.8%; branch 1 at q = (1/13, 0, 0), ×4, 15 cm⁻¹, 2.2 km/s, 5.5 ps, 1.5%; branch 3 at q = (1/13, 0, 0), ×4, 32 cm⁻¹, 4.6 km/s, 1.2 ps, 1.3%; branch 21 at q = (1/13, 0, 1/7), ×8, 353 cm⁻¹, 11 km/s, 0.17 ps, 1.1%; branch 2 at q = (1/13, 0, 0), ×4, 16 cm⁻¹, 2.3 km/s, 3.6 ps, 1.0%; branch 2 at q = (1/13, 0, 1/7), ×8, 19 cm⁻¹, 2.1 km/s, 2.3 ps, 0.9%; branch 21 at q = (2/13, 1/13, 3/7), ×16, 379 cm⁻¹, 6.4 km/s, 0.17 ps, 0.8%. The modes nearest Γ also stand for the longer waves that the mesh misses, so their shares, and those of the lowest frequencies, depend on the mesh. The four-phonon rates are sampled at random, so the lifetime and share of a mode that is scattered mostly that way can be far off.", "It would be 38% higher without four-phonon scattering, the same with one isotope of each element, and 2% lower by relaxation times, which treat every collision as resisting the flow. Tunnelling between modes gives 44% of it, or 0.32 W/(m K), which is left out of the shares of the heat above. Our own correction for the longest sound waves, which phono3py's mesh samples poorly, gives 2% of the conductivity. In grains of 100 nm, whose walls scatter every phonon, it is 0.71 W/(m K), or 100% as much. That includes 0.32 W/(m K) of tunnelling, which was calculated again with the walls' scattering added to the modes' widths. Of the heat in those grains, tunnelling aside, half is carried below 325 cm⁻¹ and nine tenths below 464, and the lowest three branches carry 17%. With tunnelling, the conductivity within such a grain is 0.90 W/(m K) along a, 0.90 along b and 0.31 along c. Tunnelling isn't calculated again for the mean values without four-phonon scattering and with one isotope of each element, but is held at 0.32 W/(m K).", "By the fitted force constants, the lowest optical mode at Γ is 48 cm⁻¹, moving the atoms mostly perpendicular to c, with 65% of its kinetic energy on Cu and 30% on Bi; and the lowest mode of the waves that double the cell, at Z, is 25 cm⁻¹, moving the atoms mostly perpendicular to c, with 63% of its kinetic energy on Bi and 23% on La. Under 40 cm⁻¹ the fit can be off by tens of cm⁻¹, and can hide a weak instability. A mode can be low because its atoms are heavy, so these shares needn't show which atom is held most loosely.", "At 600 K its phonons are strongly damped. Heat then also shifts their frequencies, which is left out, and can change the value by a third or more.", "A separate calculation of its harmonic spectrum, by frozen waves, found no imaginary mode at its own wavevectors."]}, "run_times": {"this_property": ["Drawing of randomly displaced supercells: 2 s on 4 vCPUs (AMD EPYC).", "r²SCAN single point, 128 runs: from 12 s (24 atoms, 12 k-points) to 40 s (40 atoms, 10 k-points) on 4 vCPUs (AMD EPYC), summing to 53 min.", "r²SCAN single point, 16 runs: from 7 s (40 atoms, 12 k-points) to 26 s (40 atoms, 3×3×3 k-mesh) on 16 vCPUs (AMD EPYC), summing to 3.3 min.", "r²SCAN DFPT permittivity and Born charges with their ground state (8 atoms, 294 k-points, further k-points of its own for the field's response): 25 s on 16 vCPUs (AMD EPYC).", "phono3py and FourPhonon, phonon Boltzmann transport with three-phonon scattering and randomly sampled four-phonon processes, after a fit of force constants to given forces (8 atoms, 1,183 three-phonon q-points): 3.0 min on 16 vCPUs (AMD EPYC).", "Together these used 5.3 vCPU-hours."]}}